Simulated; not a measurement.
{"material": "amorphous SiO₂/largely crystalline HfO₂ with an oxide layer of 75% Ag and 25% Mo", "family": "dipole layers between amorphous silica and largely crystalline hafnia", "design": {"dopant": "Mo", "codopant": "Ag", "share": 75}, "added_cations_1e14_per_cm2": {"Ag": 5.44, "Mo": 1.81}, "method": "Learned potentials made this structure. NEP89 quenched the two films, and PET-MAD relaxed them, and then, with every mass set to 25 u, melted the middle of the stack at 5000 K, held it at 3200 K for 4.5 ps, cooled it to 1400 K in 9 ps and then to 100 K, and relaxed it. r²SCAN at 500 eV (PAW, Γ point, dipole correction) then relaxed it for up to 12 steps, towards 0.12 eV/Å. Atoms tagged 0 stayed where the potentials put them, and those tagged 2 moved as one body. The undoped stacks' and crystalline oxides' values were calculated beforehand in the DFT code, with the same PAW files. A threshold shift is the vacuum step of a blank, which is the same stack with a layer of HfO₂, less this stack's.", "check_against_measurements": "This method missed its check: for six elements, differences between mean shifts were 0.32 V off, where 0.25 was allowed and predicting no change gives 0.44. That supports a large change's direction, and not its size. The other quantities are unchecked. No measured shift was compared for Ag. No measured shift was compared for Mo.", "limits": "There is no silicon channel, gate metal or fixed charge, and the layer was put at the interface by hand. The potentials have no explicit long-range electrostatics. PET-MAD's energies favour large dipoles more than r²SCAN's do, so it probably exaggerates differences between layers. The slab's free faces can set its gap. The melt's height is fixed by an assumed volume for each oxide, which the added thickness mostly repeats.", "note": "This is one small glass. Its step scatters from glass to glass by 0.6 to 1.2 V, depending on the layer, so only the mean of many is a prediction. A state's shares are as the DFT code divides it among the atoms, and another division would give other shares.", "zero_of_the_shifts": "The blank only adds HfO₂ to HfO₂, which should shift nothing, yet its vacuum step lies 0.26 ± 0.05 V from that of the stack with no layer, for an unknown cause. So the zero of these shifts is unsure by about that much, and those from the blank were mostly more negative than the measured ones.", "threshold_shift_of_all_cells_V": {"mean": -0.892, "standard_error": 0.084, "cells": 124, "mean_from_the_stack_with_no_layer": -0.617}, "r2SCAN": {"vacuum_step_hafnia_less_silica_eV": -0.07, "slab_gap_eV": 1.87, "highest_filled_state_shares": {"O": 0.38, "Si": 0.01, "Hf": 0.02, "Ag": 0.58, "Mo": 0.01}, "lowest_empty_state_shares": {"O": 0.35, "Si": 0.01, "Hf": 0.04, "Ag": 0.08, "Mo": 0.52}, "threshold_shift_V": -1.552, "largest_force_left_eV_per_angstrom": 0.089, "dopants": {"Ag": {"effective_coordination_number": 3.54, "oxygen_bond_angstrom": 2.354, "share_of_its_oxygens_on_Si": 0.33, "share_of_its_oxygens_on_Hf": 0.56}, "Mo": {"effective_coordination_number": 4.13, "oxygen_bond_angstrom": 1.795, "share_of_its_oxygens_on_Si": 0.11, "share_of_its_oxygens_on_Hf": 0.56}}, "Si_O_Si_bridges": 41, "oxygens_on_one_Si": 13, "O_O_bonds": 0}, "structure_from_the_learned_potentials": {"cell_angstrom": [10.5, 10.5, 29.0], "elements": "O Si O Si O O O Si Si Si Si O O O O O O O Si O O O O O O O O Si Si O O O Si Si Si Si O O O O O Si O Si Si O O Si O O O Si Si Si O O Si O O O O O O O O O O Si Si O O Si O O O O Hf O Hf O Hf O O O O O O O Hf O O O O Hf O Hf Hf Hf Hf Hf O O O O O O O O Hf Hf O O O O O O O O Hf Hf O O Hf O Hf O O Hf O Hf O Hf O O Hf O Hf O Hf Hf O Hf O O Ag Mo Ag Ag O O Ag O Ag O O Ag O Mo O O O", "tags": "11100011011101111000110011011101001011001111000111100000000100000100000112211211111112122112122122112222121111211122211212222222211211212212112211111111111111111", "positions_angstrom": [[10.404, 4.141, 14.35], [9.954, 0.897, 19.92], [6.19, 2.909, 9.432], [8.991, 2.382, 6.459], [5.299, 9.043, 7.358], [9.316, 6.219, 5.373], [1.633, 1.057, 13.562], [8.856, 1.901, 11.863], [4.609, 7.704, 7.941], [0.749, 5.553, 10.437], [7.67, 1.27, 14.685], [2.309, 1.064, 10.888], [9.418, 9.768, 7.72], [9.005, 3.497, 12.15], [7.071, 5.418, 9.882], [4.669, 1.706, 13.044], [4.693, 7.77, 9.564], [3.86, 3.095, 8.246], [1.38, 1.75, 6.818], [6.755, 5.609, 5.365], [6.584, 8.857, 11.281], [4.44, 4.954, 9.723], [10.026, 8.776, 5.372], [5.055, 3.831, 6.106], [7.976, 1.261, 13.065], [8.159, 1.586, 10.421], [8.08, 2.36, 7.813], [5.449, 7.825, 10.979], [9.768, 4.712, 12.965], [1.234, 9.449, 11.934], [10.437, 7.407, 7.571], [7.202, 10.243, 15.068], [5.292, 5.45, 6.039], [2.692, 6.386, 6.39], [2.43, 0.49, 9.372], [8.342, 5.941, 8.999], [5.894, 4.036, 11.782], [9.788, 5.602, 9.714], [0.071, 2.704, 6.731], [8.96, 0.892, 5.754], [0.534, 5.114, 11.974], [1.264, 0.607, 12.079], [4.888, 6.913, 12.112], [1.063, 8.645, 10.549], [9.948, 10.167, 6.222], [8.339, 5.241, 7.558], [8.464, 3.611, 5.54], [7.283, 1.743, 9.08], [10.303, 1.194, 11.729], [1.772, 9.495, 9.367], [4.949, 4.266, 14.833], [4.161, 2.634, 6.724], [5.199, 0.071, 7.873], [8.218, 5.172, 5.939], [0.951, 0.298, 6.22], [2.693, 2.35, 6.052], [10.4, 7.28, 5.94], [2.547, 5.174, 7.483], [3.906, 0.121, 8.851], [10.015, 8.657, 10.099], [8.208, 7.57, 8.839], [5.4, 6.366, 7.406], [3.919, 6.022, 5.356], [6.625, 0.3, 8.581], [1.715, 1.569, 8.381], [6.414, 2.257, 15.002], [4.995, 1.237, 6.747], [9.597, 8.398, 8.57], [3.162, 4.442, 8.811], [3.12, 7.67, 7.284], [1.366, 6.71, 5.538], [5.89, 4.317, 10.166], [2.745, 7.726, 19.032], [1.925, 9.606, 23.64], [1.926, 6.109, 23.644], [1.569, 9.328, 16.243], [4.612, 4.132, 19.479], [1.923, 2.606, 23.641], [5.102, 2.433, 16.526], [8.883, 5.995, 13.324], [6.703, 0.787, 19.39], [3.632, 2.36, 18.789], [2.746, 4.82, 18.946], [7.87, 6.574, 18.964], [5.769, 4.004, 17.748], [4.33, 4.359, 21.631], [0.528, 4.476, 17.54], [9.58, 4.364, 21.63], [3.076, 7.857, 23.216], [0.963, 7.588, 14.087], [3.814, 1.047, 15.959], [9.583, 7.856, 21.631], [0.989, 1.949, 16.623], [3.072, 0.857, 23.213], [6.851, 0.859, 21.827], [6.805, 9.282, 16.855], [0.49, 9.607, 22.111], [5.741, 6.108, 22.115], [1.861, 3.046, 18.142], [2.031, 0.627, 15.451], [9.576, 0.863, 21.628], [1.605, 4.359, 21.826], [9.616, 9.611, 23.579], [9.614, 2.611, 23.58], [3.157, 9.389, 14.264], [9.618, 6.108, 23.586], [8.954, 1.778, 15.509], [4.958, 6.369, 17.475], [9.285, 7.9, 19.359], [7.017, 5.751, 17.453], [6.855, 4.36, 21.825], [3.763, 6.866, 14.669], [10.292, 7.521, 17.729], [6.188, 0.976, 17.517], [4.326, 0.858, 21.63], [7.177, 6.108, 23.644], [4.367, 9.609, 23.588], [3.199, 3.617, 16.568], [4.649, 7.824, 19.208], [8.322, 0.859, 23.212], [0.577, 2.079, 19.739], [4.367, 6.106, 23.584], [8.326, 7.858, 23.215], [1.61, 7.858, 21.825], [3.072, 4.356, 23.215], [7.174, 2.61, 23.642], [6.857, 7.857, 21.826], [5.737, 2.61, 22.114], [7.176, 9.607, 23.641], [9.882, 3.465, 16.1], [7.887, 9.358, 18.512], [5.738, 9.607, 22.115], [5.062, 8.906, 17.541], [3.246, 3.928, 12.68], [0.487, 2.609, 22.111], [5.589, 9.641, 20.014], [8.324, 4.359, 23.214], [1.601, 0.858, 21.824], [3.818, 5.478, 16.173], [0.489, 6.109, 22.115], [5.889, 2.541, 20.041], [1.349, 6.373, 18.422], [4.332, 7.864, 21.633], [4.364, 2.608, 23.583], [3.316, 0.277, 19.598], [2.275, 8.05, 15.092], [6.038, 7.203, 14.186], [8.004, 7.553, 12.249], [2.154, 6.596, 16.479], [10.447, 9.84, 19.895], [9.531, 6.861, 15.532], [8.595, 1.346, 19.242], [5.282, 9.968, 13.73], [0.21, 6.414, 20.017], [1.471, 7.058, 10.525], [2.771, 6.187, 12.562], [8.331, 4.591, 16.537], [4.793, 3.409, 13.163], [7.18, 7.38, 16.184], [5.362, 6.02, 19.967], [1.845, 4.536, 9.781]]}, "structure_after_r2SCAN": {"cell_angstrom": [10.5, 10.5, 29.0], "elements": "O Si O Si O O O Si Si Si Si O O O O O O O Si O O O O O O O O Si Si O O O Si Si Si Si O O O O O Si O Si Si O O Si O O O Si Si Si O O Si O O O O O O O O O O Si Si O O Si O O O O Hf O Hf O Hf O O O O O O O Hf O O O O Hf O Hf Hf Hf Hf Hf O O O O O O O O Hf Hf O O O O O O O O Hf Hf O O Hf O Hf O O Hf O Hf O Hf O O Hf O Hf O Hf Hf O Hf O O Ag Mo Ag Ag O O Ag O Ag O O Ag O Mo O O O", "tags": "11100011011101111000110011011101001011001111000111100000000100000100000112211211111112122112122122112222121111211122211212222222211211212212112211111111111111111", "positions_angstrom": [[10.541, 3.812, 14.242], [10.232, 0.27, 19.732], [6.209, 2.894, 9.387], [8.991, 2.382, 6.459], [5.299, 9.043, 7.358], [9.316, 6.219, 5.373], [1.764, 0.829, 13.547], [8.888, 1.719, 11.84], [4.609, 7.704, 7.941], [0.733, 5.476, 10.422], [7.809, 0.837, 14.606], [2.332, 0.992, 10.875], [9.418, 9.768, 7.72], [8.996, 3.31, 12.139], [7.055, 5.423, 9.856], [4.841, 1.458, 12.934], [4.719, 7.771, 9.558], [3.86, 3.095, 8.246], [1.38, 1.75, 6.818], [6.755, 5.609, 5.365], [6.85, 8.674, 11.113], [4.445, 4.95, 9.705], [10.026, 8.776, 5.372], [5.055, 3.831, 6.106], [8.006, 0.987, 12.976], [8.205, 1.496, 10.376], [8.08, 2.36, 7.813], [5.615, 7.755, 10.904], [9.826, 4.48, 12.946], [1.303, 9.325, 11.9], [10.437, 7.407, 7.571], [7.411, 9.764, 14.918], [5.292, 5.45, 6.039], [2.692, 6.386, 6.39], [2.421, 0.454, 9.354], [8.342, 5.941, 8.999], [5.89, 3.959, 11.707], [9.776, 5.572, 9.699], [0.071, 2.704, 6.731], [8.96, 0.892, 5.754], [0.528, 4.938, 11.91], [1.321, 0.477, 12.067], [5.045, 6.853, 12.038], [1.102, 8.562, 10.508], [9.948, 10.167, 6.222], [8.339, 5.241, 7.558], [8.464, 3.611, 5.54], [7.301, 1.72, 9.075], [10.357, 1.054, 11.729], [1.785, 9.444, 9.324], [5.188, 3.972, 14.588], [4.161, 2.634, 6.724], [5.199, 0.071, 7.873], [8.218, 5.172, 5.939], [0.951, 0.298, 6.22], [2.693, 2.35, 6.052], [10.4, 7.28, 5.94], [2.547, 5.174, 7.483], [3.906, 0.121, 8.851], [10.047, 8.624, 10.087], [8.208, 7.57, 8.839], [5.4, 6.366, 7.406], [3.919, 6.022, 5.356], [6.625, 0.3, 8.581], [1.715, 1.569, 8.381], [6.553, 1.736, 15.078], [4.995, 1.237, 6.747], [9.597, 8.398, 8.57], [3.162, 4.442, 8.811], [3.12, 7.67, 7.284], [1.366, 6.71, 5.538], [5.898, 4.295, 10.122], [2.998, 7.107, 18.848], [2.192, 8.969, 23.448], [2.193, 5.471, 23.453], [1.704, 8.727, 16.056], [4.885, 3.543, 19.317], [2.19, 1.969, 23.449], [5.224, 1.768, 16.557], [8.936, 5.747, 13.353], [6.999, 0.149, 19.268], [3.929, 1.739, 18.483], [3.026, 4.21, 18.724], [8.105, 5.977, 18.782], [5.988, 3.435, 17.58], [4.597, 3.722, 21.439], [0.777, 3.885, 17.396], [9.846, 3.727, 21.438], [3.343, 7.22, 23.024], [1.177, 7.011, 13.835], [3.99, 0.389, 15.812], [9.85, 7.219, 21.44], [1.2, 1.368, 16.495], [3.339, 0.22, 23.021], [7.118, 0.222, 21.636], [7.02, 8.742, 16.702], [0.757, 8.969, 21.919], [6.008, 5.471, 21.923], [2.095, 2.455, 17.968], [2.195, 0.046, 15.314], [9.843, 0.226, 21.436], [1.872, 3.722, 21.634], [9.883, 8.973, 23.387], [9.881, 1.974, 23.389], [3.233, 8.909, 14.03], [9.885, 5.471, 23.395], [9.161, 1.29, 15.346], [5.164, 5.797, 17.307], [9.517, 7.286, 19.208], [7.228, 5.176, 17.279], [7.122, 3.723, 21.633], [3.973, 6.402, 14.553], [10.541, 6.957, 17.584], [6.388, 0.306, 17.43], [4.593, 0.221, 21.439], [7.444, 5.471, 23.452], [4.634, 8.972, 23.397], [3.425, 3.03, 16.318], [4.897, 7.202, 19.022], [8.588, 0.222, 23.021], [0.862, 1.451, 19.561], [4.634, 5.469, 23.392], [8.593, 7.22, 23.023], [1.877, 7.221, 21.633], [3.339, 3.719, 23.023], [7.441, 1.973, 23.45], [7.124, 7.22, 21.635], [6.004, 1.972, 21.923], [7.443, 8.97, 23.45], [10.11, 2.958, 15.94], [8.118, 8.759, 18.354], [6.005, 8.97, 21.924], [5.281, 8.317, 17.372], [3.192, 3.61, 12.613], [0.754, 1.972, 21.92], [5.858, 9.006, 19.836], [8.591, 3.722, 23.022], [1.868, 0.22, 21.632], [3.98, 4.942, 16.027], [0.756, 5.472, 21.923], [6.129, 1.911, 19.849], [1.582, 5.777, 18.243], [4.599, 7.227, 21.442], [4.631, 1.971, 23.391], [3.672, -0.363, 19.341], [2.449, 7.505, 14.875], [6.232, 6.794, 14.077], [8.208, 7.378, 12.227], [2.298, 6.014, 16.265], [10.705, 9.212, 19.703], [9.758, 6.495, 15.466], [8.881, 0.743, 19.056], [5.35, 9.65, 13.853], [0.448, 5.777, 19.827], [1.468, 6.969, 10.486], [3.019, 5.894, 12.3], [8.567, 4.033, 16.404], [4.799, 3.167, 13.004], [7.384, 6.834, 16.047], [5.637, 5.394, 19.772], [1.836, 4.476, 9.749]]}, "run_times": ["melt and quench of 2 cells with the learned potential PET-MAD, 64 runs (161 atoms): 1,907 to 6,423 s each on 4 vCPUs (AMD EPYC, Intel Xeon).", "r²SCAN relaxation, 124 runs (161 atoms): 119 to 1,151 s each on 16 vCPUs (AMD EPYC, Intel Xeon).", "HSE06 single point, 4 runs (161 atoms): 482 to 932 s each on 16 vCPUs (AMD EPYC, Intel Xeon)."]}